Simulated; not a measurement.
{"formula": "Ca2RuZn2", "space_group": "Immm", "property": "plasma frequency and Fermi velocity", "method": {"name": "r²SCAN", "program": "The DFT code and BoltzTraP2 26.3.1", "known_error": "In our tests on 28 metals, its plasma frequencies missed the measured ones by 13% in the median and were mostly too high, most of all in the magnets Fe and FeSn, at 1.7 and 2.6 times the measured."}, "notes": ["BoltzTraP2 interpolated the bands from 313 irreducible k-points. The sums over the Fermi surface are at 300 K, without spin–orbit coupling. The plasma frequency is Drude's, unscreened. All electrons are taken to have one mean free path λ, which isn't calculated. Correlations that make electrons heavier are left out."], "structure": {"cell": {"a": 4.175, "b": 5.704, "c": 9.051}, "sites": [["Ca", "4i", 0, 0, 0.3021], ["Ru", "2b", 0, 0.5, 0.5], ["Zn", "4g", 0, 0.2409, 0]], "relaxed_in": "r²SCAN", "starting_structure": "a calculated one from the Alexandria database"}, "values": {"plasma_frequency_eV": 4.34, "rms_fermi_velocity_1e5_m_per_s": 5.4, "resistivity_times_mean_free_path_1e-16_ohm_m2": 14.8, "lowest_plasma_frequency_eV": 2.66, "highest_plasma_frequency_eV": 6.01, "resistivity_times_mean_free_path_along_best_axis_1e-16_ohm_m2": 8.19, "resistivity_times_mean_free_path_along_worst_axis_1e-16_ohm_m2": 33.0}, "ground_state": {"method": "r²SCAN", "program": "dft", "energy_above_hull_meV_per_atom": 69, "magnetic_order": "none"}, "notes_on_the_results": {"notes": ["The plasma frequency is 6.01 eV along a, 3.67 along b and 2.66 along c, with a root mean square of 4.34. On their own k-mesh, these sums have 0.53 states per eV and atom at the Fermi level.", "The resistivity times λ is 8.19 × 10⁻¹⁶ Ω m² along a, 19.7 along b and 33.0 along c, with a harmonic mean of 14.8."]}, "run_times": {"this_property": ["r²SCAN single point with band energies, 3 runs (5 atoms, 480 k-points): from 16 s (bands at 136 k-points) to 28 s (bands at 320 k-points) on 4 vCPUs (AMD EPYC), summing to 60 s.", "BoltzTraP2, band interpolation and Boltzmann transport, 2 runs (5 atoms, 4 bands): 4 s (136 irreducible k-points) and 4 s (313 irreducible k-points) on 4 vCPUs (Intel Xeon).", "Together these used 4.5 vCPU-minutes."]}}